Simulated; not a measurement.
{"formula": "TiSnS2", "space_group": "P6_3/mmc", "property": "Bader charges", "method": {"name": "r²SCAN, with Bader's analysis of the density", "program": "our DFT code", "known_error": "In our tests on over 100 crystals, our DFT code's and VASP's mean charges of an element differed by 0.01 e in the median, and by about 0.3 e at most, in perchlorates, where our DFT code's match a calculation with all the electrons."}, "notes": ["A Bader charge is not an oxidation state: in a salt it's usually smaller, and in an alloy it also counts how the atoms share the space.", "Our own script averages the atoms' charges, and gives any maximum of the density on a bond between two like atoms of a non-metal or metalloid to those atoms.", "Electrons between the atoms, as in an electride, count as an atom's unless the density has a maximum there.", "The values leave out spin–orbit coupling.", "The remaining notes are on the crystal's structure and ground state.", "Without a U, r²SCAN can turn an insulating sulfide or selenide with moments into a metal, as r²SCAN did GaV₄S₈ in our tests, though most such metals had no gap in HSE06 either.", "r²SCAN can give a metal moments that are too large, or that the real one lacks, and can choose the wrong order."], "caution": "The crystal's structure or ground state is in some doubt; see the notes after the results.", "structure": {"cell": {"a": 3.374, "c": 17.075}, "sites": [["Ti", "2c", "1/3", "2/3", 0.25], ["Sn", "2a", 0, 0, 0], ["S", "4e", 0, 0, 0.1634]], "relaxed_in": "r²SCAN", "starting_structure": "a calculated one from the Alexandria database"}, "values": {"mean_charges_e": {"Ti": 1.68, "Sn": 0.45, "S": -1.07}, "mean_basin_volumes_Å3": {"Ti": 9.5, "Sn": 27.7, "S": 23.5}}, "ground_state": {"method": "r²SCAN", "program": "our DFT code", "energy_above_hull_meV_per_atom": 59, "magnetic_order": "ferromagnetic", "kind_of_order_is_decided_in_this_method": false}, "notes_on_the_results": {"notes": ["The remaining notes are on the crystal's structure and ground state.", "Another structure of this formula, one from Alexandria in space group R-3m, lies 25 meV per atom below the crystal.", "The magnetic order is undecided, since the lowest states are too close to rank with confidence."]}, "run_times": {"this_property": ["Our DFT code, r²SCAN single point with Bader charges (8 atoms, 900 k-points, spin-polarised): 1.8 min on 4 vCPUs (Intel Xeon)."]}}